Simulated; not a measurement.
{"formula": "K2Mg(SO4)2·6H2O", "space_group": "P2_1/c", "property": "large polarons", "method": {"name": "r²SCAN, by Fröhlich's model and Feynman's solution of it, from the band masses, the Born charges and the vibrations at Γ", "program": "dft", "known_error": "In our tests on six simple semiconductors and halides, the electrons' coupling lay within 20% of the value that follows from measurements in five (listed by Devreese, arXiv:cond-mat/0004497) and was half of it in CuCl (whose measured phonon we took from memory), and holes, edges of d or f bands and compounds of Pb, Bi or Po weren't tested."}, "notes": ["Masses are in electron masses, at the polar phonons' energy from each band edge, and α is the Fröhlich coupling. The model leaves out short-range forces, which can trap a carrier whatever its α.", "The remaining notes are on the crystal's structure and ground state.", "The gap in r²SCAN is typically 20 to 30% too narrow, by our tests."], "structure": {"cell": {"a": 6.131, "b": 12.131, "c": 9.009, "beta": 104.36}, "sites": [["K", "4e", 0.3408, 0.1582, 0.6329], ["Mg", "2a", 0, 0, 0], ["H", "4e", 0.0048, 0.6914, 0.6426], ["H", "4e", 0.0751, 0.6014, 0.7694], ["H", "4e", 0.0906, 0.1235, 0.2519], ["H", "4e", 0.3217, 0.0859, 0.2218], ["H", "4e", 0.3362, 0.6453, 0.5261], ["H", "4e", 0.342, 0.5605, 0.3959], ["S", "4e", 0.2791, 0.6337, 0.088], ["O", "4e", 0.0289, 0.1157, 0.8314], ["O", "4e", 0.0554, 0.6708, 0.1058], ["O", "4e", 0.1676, 0.1086, 0.1711], ["O", "4e", 0.2536, 0.5757, 0.9407], ["O", "4e", 0.296, 0.5694, 0.4918], ["O", "4e", 0.3841, 0.5573, 0.2146], ["O", "4e", 0.4305, 0.7303, 0.0951]], "relaxed_in": "r²SCAN", "starting_structure": "a measured one from the Crystallography Open Database"}, "values": {"electron_frohlich_coupling": 3.61, "electron_polaron_binding_meV": 195, "electron_polaron_mass_m_e": 1.2, "hole_frohlich_coupling": null, "hole_polaron_binding_meV": null, "hole_polaron_mass_m_e": null, "mean_longitudinal_polar_phonon_meV": 51}, "ground_state": {"method": "r²SCAN", "program": "dft", "energy_above_hull_meV_per_atom": 0, "magnetic_order": "none"}, "notes_on_the_results": {"notes": ["ε∞ is 2.18 and ε₀ is 5.24, and 1/ε∞ − 1/ε₀, as a mean over directions, is 0.269. The longitudinal polar modes that screen most lie between 16 and 146 meV. One mean stands for them only roughly.", "Electrons, at Γ: the conductivity mass is 0.53, and α uses ⟨√m⟩² = 0.53. Summed over the polar modes, α is 3.61, and with a mean phonon of 51 meV the length √(ħ/2mω) is 11.8 Å. The polaron is bound by 195 meV, and its mass is 1.2.", "Holes, at Γ: their bands are flat in some direction, so they have no mass, and the model doesn't apply."]}, "run_times": {"this_property": ["r²SCAN DFPT Γ-point phonons, permittivity and Born charges with their ground state (62 atoms, 20 k-points, further k-points of its own for the field's response): 6.5 min on 16 vCPUs (Intel Xeon).", "r²SCAN single point with band energies, 3 runs (62 atoms, 20 k-points): from 10 s (bands at 10 k-points) to 75 s (bands at 105 k-points) on 16 vCPUs (Intel Xeon), summing to 1.8 min.", "Together these used 2.2 vCPU-hours."]}}